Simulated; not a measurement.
{"formula": "SrAu2Ge2", "space_group": "I4/mmm", "property": "relaxed structure and formation energy", "method": {"name": "r²SCAN", "program": "dft", "known_error": "On alloys and other crystals with few anions or none in our tests, it missed measured formation enthalpies by 0.05 eV per atom and volumes by 1.5% on average. Its competing phases and elements may have used one too. Put on one zero, their energies agreed within 0.13 meV per atom in nine of ten, but about one magnetic run in fifty ended in another state."}, "notes": ["A learned potential took the relaxation's first steps, and DFT finished it. No distortion of lower symmetry was looked for, except any that an order of spins or orbitals brings, so the crystal may be unstable against one.", "The values with spin–orbit coupling rest on a further run, with no atom moved. All the others leave it out.", "The hull is built from a list of measured and predicted phases of these elements, in the same method. Most of those were relaxed by a learned potential and then loosely by DFT, which in a few left the potential's cell as it was.", "In our tests the cohesive energies of 22 transition metals missed by 0.4 eV per atom on average, and a compound carries its elements' errors in proportion.", "The states at the Fermi level are averaged over about 0.1 eV.", "The formation energy is relative to fcc Sr (ferromagnetic in r²SCAN, unlike the real metal; the moments lower it by about 8 meV per atom), fcc Au and diamond Ge."], "caution": "Some of these results are doubtful; see the notes after them.", "structure": {"cell": {"a": 4.549, "c": 10.365}, "sites": [["Sr", "2a", 0, 0, 0], ["Au", "4d", 0, 0.5, 0.25], ["Ge", "4e", 0, 0, 0.3789]], "relaxed_in": "r²SCAN", "before_relaxation": {"source": "a measured one from the Crystallography Open Database", "space_group": "I4/mmm", "cell": {"a": 4.51, "c": 10.35}, "sites": [["Sr", "2a", 0, 0, 0], ["Au", "4d", 0, 0.5, 0.25], ["Ge", "4e", 0, 0, 0.381]]}}, "values": {"formation_energy_eV_per_atom": -0.514, "energy_above_hull_meV_per_atom": 0, "cohesive_energy_eV_per_atom": 3.79, "band_gap_eV": 0.0, "states_at_fermi_level_per_eV_per_atom": 0.3, "unenhanced_sommerfeld_coefficient_mJ_per_K2_per_mol_of_atoms": 0.71, "density_g_per_cm3": 9.7, "volume_Å3_per_atom": 21.45, "magnetic_order": "none", "formation_energy_with_spin_orbit_eV_per_atom": -0.521, "band_gap_with_spin_orbit_eV": 0.0, "states_at_fermi_level_with_spin_orbit_per_eV_per_atom": 0.3, "dimensions_of_bonding": 3, "is_polar": false, "nearest_neighbours_Å": {"Ge–Ge": 2.51, "Au–Ge": 2.64, "Sr–Au": 3.45}, "neighbours": {"Sr": "8 Au at 3.45 Å and 8 Ge at 3.45 Å [2 more Ge at 3.93 Å]", "Au": "4 Ge at 2.64 Å, 4 Au at 3.22 Å and 4 Sr at 3.45 Å", "Ge": "1 Ge at 2.51 Å, 4 Au at 2.64 Å and 4 Sr at 3.45 Å [1 more Sr at 3.93 Å]"}, "lowest_mixture_of_other_formulas": [{"formula": "Sr3Au4Ge4", "space_group": "Immm", "share_of_atoms": 0.44, "formation_energy_eV_per_atom": -0.649, "structure_is_from": "OQMD"}, {"formula": "SrAu3Ge", "space_group": "P4/nmm", "share_of_atoms": 0.4, "formation_energy_eV_per_atom": -0.554, "structure_is_from": "the Materials Project"}, {"formula": "Ge", "share_of_atoms": 0.16}], "energy_above_that_mixture_meV_per_atom": -7}, "measured": ["Measured at an unlisted temperature: a = 4.510 Å and c = 10.350 Å (Zeitschrift für Naturforschung B 27, 864, 1972; COD 7209408). The relaxed volume is 1.9% larger. In the measured cell, the relaxed fractional coordinates put every atom within 0.03 Å of its measured place.", "Measured: density 9.89 g/cm³ (ThCr2Si2 type, X-ray density, X-ray diffraction).", "Measured: volume 21.05 Å³/atom (diffraction)."], "notes_on_the_results": {"notes": ["Another structure of this formula, one built by analogy with a form of SrAu₂Sn₂, in space group P4/nmm, lies 5 meV per atom above the crystal, which counts as a tie, and has nearly the same volume.", "The relaxed crystal is itself among the listed phases, one from the Materials Project, and the Materials Project or the COD lists a sample in its space group.", "No lower state came from starting with parallel spins."]}, "run_times": {"relaxation_and_ground_state": ["r²SCAN single point, 5 runs (5 atoms): from 5 s (288 k-points, light settings) to 12 s (864 k-points) on 4 vCPUs (Intel Xeon), summing to 40 s.", "r²SCAN relaxation (5 atoms, 400 k-points, 5 steps): 13 s on 4 vCPUs (AMD EPYC).", "r²SCAN single point with band energies (5 atoms, 400 k-points, bands at 199 k-points): 19 s on 4 vCPUs (Intel Xeon).", "r²SCAN single point with density of states (5 atoms, 243 k-points, 1,944-point k-mesh for the density of states): 13 s on 4 vCPUs (AMD EPYC).", "r²SCAN+SOC single point with density of states (5 atoms, 243 k-points, 1,944-point k-mesh for the density of states): 12 s on 16 vCPUs (AMD EPYC).", "Together these used 8.9 vCPU-minutes."]}}